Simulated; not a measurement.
{"formula": "TlTcBr6", "space_group": "C2/m", "property": "one free layer's structure and bands, and the energy to peel it off the crystal", "method": {"name": "r²SCAN+rVV10, with HSE06 for the gap that is marked so", "program": "dft", "known_error": "Layers with moments or a Hubbard U are all but untested against measurement, and in our tests of r²SCAN+rVV10 on others its exfoliation energies lay within the wide scatter of measurements for three crystals and 35% under the one measurement for a fourth, the gaps of 11 monolayers were on average a fifth narrower than tunnelling spectra give on a substrate (which itself narrows them), and the ionisation energies of three dichalcogenides were within 0.15 eV of the usual values on a substrate, so that with the narrow gaps their affinities came out 0.4 to 0.6 eV too large, while wide-gap BN's ionisation energy was 1.5 eV too small. Those tests were all without HSE06."}, "notes": ["The gap is called direct or indirect in the zone of the layer's magnetic cell.", "Here k is in the reciprocal vectors of the layer's cell.", "The layer's other figures leave out spin–orbit coupling.", "The free layer keeps the order of spins that it has within the crystal, and no other was tried.", "The shortest contact between the crystal's layers is Br–Br.", "The layer was relaxed with about 14 Å of vacuum between its images, keeping its symmetry, and wasn't tested for distortions or unstable vibrations. Its cell is converged to about 0.3% by its stress, with any steps made between relaxations in fixed cells.", "The space group and the ground state are the bulk crystal's, as are the sizes of the errors in the later notes, though their warnings about the method hold for the layer too.", "The remaining notes are on the crystal's structure and ground state.", "Without a U, the gap in r²SCAN+rVV10 of a compound with moments on an open d shell can be several times too narrow.", "r²SCAN+rVV10 can choose the wrong magnetic order, or give one to a crystal that really has none."], "caution": "Some of these results are doubtful; see the notes after them.", "values": {"exfoliation_energy_meV_per_Å2": 15.1, "exfoliation_energy_meV_per_atom": 82, "layer_band_gap_eV": 0.5, "layer_gap_is_direct": true, "layer_valence_top_at": "a point near k = (0.24, 0.24)", "layer_conduction_bottom_at": "a point near k = (0.24, 0.24)", "layer_band_gap_hse06_eV": 0.76, "layer_band_gap_with_spin_orbit_eV": 0.51, "layer_ionisation_energy_eV": 6.35, "layer_electron_affinity_eV": 5.85, "layer_magnetic_order": "antiferromagnetic", "layer_thickness_between_outermost_nuclei_Å": 3.58, "layer_strain_when_freed_percent": {"least": -0.7, "greatest": 0.6}, "layer_spacing_in_the_crystal_Å": 5.52, "shortest_contact_between_layers_Å": 3.75}, "structure": {"free_layer": {"layer_group_in_its_standard_setting": "cmmm", "cell": {"a": 6.804, "b": 13.1, "gamma": 101.02}, "columns": ["element", "x", "y", "height_Å", "moment_within_its_sphere_μB"], "atoms": [["Tl", 0.0, 0.0, 0.0, 0.0], ["Tl", 0.5, 0.5, 0.0, 0.0], ["Tc", 0.25, 0.75, 0.0, 1.86], ["Tc", 0.75, 0.25, 0.0, -1.86], ["Br", 0.1393, 0.8611, -1.79, 0.04], ["Br", 0.3607, 0.6389, -1.79, 0.04], ["Br", 0.6393, 0.3611, -1.79, -0.04], ["Br", 0.8607, 0.1389, -1.79, -0.04], ["Br", 0.0894, 0.364, 0.0, -0.06], ["Br", 0.4106, 0.136, 0.0, -0.06], ["Br", 0.5894, 0.864, 0.0, 0.06], ["Br", 0.9106, 0.636, 0.0, 0.06], ["Br", 0.1393, 0.8611, 1.79, 0.04], ["Br", 0.3607, 0.6389, 1.79, 0.04], ["Br", 0.6393, 0.3611, 1.79, -0.04], ["Br", 0.8607, 0.1389, 1.79, -0.04]], "relaxed_in": "r²SCAN+rVV10"}, "bulk_crystal": {"cell": {"a": 6.849, "b": 11.042, "c": 6.743, "beta": 108.66}, "sites": [["Tl", "2a", 0, 0, 0], ["Tc", "2d", 0, 0.5, 0.5], ["Br", "4i", 0.2685, 0, 0.7209], ["Br", "8j", 0.2163, 0.3379, 0.728]], "relaxed_in": "r²SCAN+rVV10", "starting_structure": "a calculated one from the Alexandria database"}}, "ground_state": {"method": "r²SCAN+rVV10", "program": "dft", "energy_above_hull_meV_per_atom": 59, "magnetic_order": "antiferromagnetic"}, "notes_on_the_results": {"notes": ["Where the edges lie is less sure than the gap, since other valleys may come close.", "In HSE06, by the DFT code, at the same positions and without spin–orbit coupling, the layer's gap is 0.76 eV. The crystal's gap in HSE06 is 0.62 eV.", "In the DFT code's r²SCAN+rVV10, the layer's gap is 0.51 eV with spin–orbit coupling and 0.50 eV without. The gaps alone don't show whether it has inverted the bands. The run with the coupling was started with the spins along the layer's normal.", "The cell given is the layer's magnetic one, with 2 times the area of its chemical cell.", "Another pattern of opposed spins may be lower in the crystal."]}, "run_times": {"this_property": ["r²SCAN+rVV10 single point, 7 runs (16 atoms, spin-polarised): from 22 s (105 k-points) to 44 s (15 k-points, cell with vacuum) on 16 vCPUs (Intel Xeon), summing to 3.4 min.", "r²SCAN+rVV10 relaxation in a fixed cell, 5 runs (16 atoms, 15 k-points, spin-polarised, cell with vacuum): from 22 s (4 steps) to 43 s (5 steps) on 16 vCPUs, summing to 2.8 min.", "r²SCAN+rVV10 single point with band energies, 5 runs (16 atoms, spin-polarised, cell with vacuum): from 29 s (15 k-points, bands at 45 k-points) to 1.9 min (15 k-points, bands at 36 k-points) on 16 vCPUs, summing to 5.2 min.", "HSE06 single point with band energies (16 atoms, 4 k-points, bands at 3 k-points, spin-polarised, cell with vacuum): 44 s on 32 vCPUs (Intel Xeon).", "HSE06 single point with band energies (16 atoms, 18 k-points, bands at 2 k-points, spin-polarised): 51 s on 16 vCPUs (Intel Xeon).", "PBEsol+U single point, 2 runs (16 atoms, spin-polarised): 12 s (9 k-points) and 19 s (3 k-points, cell with vacuum) on 4 vCPUs (Intel Xeon).", "HSE06 single point (16 atoms, 4 k-points, spin-polarised, cell with vacuum): 27 s on 32 vCPUs (Intel Xeon).", "HSE06 single point (16 atoms, 18 k-points, spin-polarised): 31 s on 16 vCPUs (Intel Xeon).", "r²SCAN+rVV10+SOC single point with band energies, 2 runs (16 atoms, 8 k-points, cell with vacuum): 70 s (bands at 15 k-points) and 1.8 min (with a search for the band edges over many further k-points) on 16 vCPUs (Intel Xeon).", "Together these used 4.8 vCPU-hours."]}}